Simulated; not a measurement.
{"formula": "Mg6AlS8", "space_group": "Fm-3m", "property": "magnetic ground state among collinear orders", "method": {"name": "r²SCAN", "program": "dft", "known_error": "On metals with no moment on V to Ni or in an f shell in our tests, it told rightly whether a magnet has a net moment or is an antiferromagnet in 4 of 7, gave moments to 7 of 18 that have no magnetic order, and made weak magnets' moments several times too large. Its competing phases and elements may have used any of our builds. Put on one zero, their energies agreed within 0.13 meV per atom in nine of ten, but about one magnetic run in fifty ended in another state."}, "structure": {"cell": {"a": 10.326}, "sites": [["Mg", "24d", 0, 0.25, 0.25], ["Al", "4a", 0, 0, 0], ["S", "8c", 0.25, 0.25, 0.25], ["S", "24e", 0.2362, 0, 0]], "relaxed_in": "r²SCAN", "starting_structure": "a calculated one from the Alexandria database"}, "values": {"magnetic_order": "none", "kind_of_order_is_decided_in_this_method": true, "net_moment_μB_per_formula_unit": 0.0}, "ground_state": {"method": "r²SCAN", "program": "dft", "energy_above_hull_meV_per_atom": 86}, "notes_on_the_results": {"notes": ["No moments survive from a start with parallel spins.", "The ground state's Fermi level lies about 0.2 eV below a gap of about 3.5 eV, with 1 hole between them for every 15 atoms."]}}